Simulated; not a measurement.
{"formula": "Ag2Zn3F8", "space_group": "C2/m", "property": "point defect", "of": {"defect": "Cu on Zn's site", "site_is_one_of": [["Zn", "2a", 0, 0, 0], ["Zn", "4h", 0, 0.2585, 0.5]]}, "method": {"name": "r²SCAN supercell at one k-point, searched from several starting structures in PBEsol, corrected for its size, and set against HSE06's band edges", "program": "VASP 6.6.1, with our DFT code for the band edges and the permittivity, and pydefect 0.10.1 for the correction", "known_error": "Twenty-four acceptors' levels were 0.26 eV from measured ones on average, and mostly too deep; formation energies were 0.5 eV off for Schottky and Frenkel pairs, nearly all in halides, and a like calculation of neutral oxygen vacancies was 0.8 eV off."}, "notes": ["Charges from +1 to −3 were calculated, in a supercell of 78 atoms whose images lie 10.6 Å apart. There, at one mean-value k-point, away from Γ, VASP relaxed 18 defect structures with PBEsol, and then, with r²SCAN, the best at each charge that the defect held. A relaxation stops, often at its first step in the second functional, once it is predicted to gain under 4 meV more in the first or 8 meV in the second, and that gain is counted. One that runs out of steps may have up to 50 meV left. The size correction (after Kumagai and Oba) uses a static permittivity of 6.9 to 8.3 by axis.", "Each charge's spin was chosen at a k-point that splits degenerate levels, and in PBEsol unless another came close there, so a higher one may be the true one. Only the nearest neighbours are listed, so longer bonds may be left out.", "The remaining notes are on the crystal's structure and ground state.", "r²SCAN puts Cu's and Ag's filled d levels too high, so such a compound's gap is typically 1 to 2 eV too narrow, and can close."], "caution": "Some of these results are doubtful; see the notes after them.", "values": {"stable_charges": null, "transition_levels": null, "formation_energy_with_fermi_level_at_valence_band_top_eV": null, "formation_energy_with_fermi_level_in_mid_gap_eV": null}, "structure": {"cell": {"a": 10.942, "b": 6.244, "c": 5.277, "beta": 92.03}, "sites": [["Ag", "4i", 0.2786, 0, 0.9839], ["Zn", "2a", 0, 0, 0], ["Zn", "4h", 0, 0.2585, 0.5], ["F", "4i", 0.0974, 0, 0.6749], ["F", "4i", 0.3969, 0, 0.3633], ["F", "8j", 0.0988, 0.223, 0.1886]], "relaxed_in": "r²SCAN", "starting_structure": "a calculated one from the Alexandria database"}, "ground_state": {"method": "r²SCAN", "program": "our DFT code", "energy_above_hull_meV_per_atom": 57, "magnetic_order": "none"}, "notes_on_the_results": {"notes": ["The band edges are HSE06's, by our DFT code, 3.6 eV apart. Aligned by the mean electrostatic potential, HSE06's valence-band top lies 1.08 eV below r²SCAN's, and its conduction-band bottom 0.55 eV above r²SCAN's, whose gap is 1.97 eV with the supercell's settings. Unless it is said below, a deep level stays put while those edges move, so its depth changes by that edge's shift.", "The defect's levels aren't settled, since at a charge of +1 a run didn't finish or didn't settle.", "The study goes on without counting those runs of the defect, so none of the numbers below is settled. As the Fermi level rises through the gap, the defect's charge goes from +1 to 0, then −1. (+1/0) lies 0.99 eV above the valence-band top and 2.61 eV below the conduction-band bottom. (0/−1) lies 3.39 eV above the valence-band top and 0.20 eV below the conduction-band bottom. A missing state could only deepen the acceptor level.", "At a charge of −1, it has 6 F at 2.11 to 2.30 Å, where Zn had 6 F at 2.00 to 2.13 Å. At a charge of 0, with one unpaired electron and 76% of the atoms' spin on one Cu, it has 5 F at 1.92 to 2.17 Å, where Zn had 6 F at 2.00 to 2.13 Å (of which 1 F is now 2.38 Å away). At a charge of +1, with two unpaired electrons and 47% of the atoms' spin on one Cu, it has 6 F at 1.94 to 2.04 Å, where Zn had 6 F at 2.00 to 2.13 Å.", "Formation energy, not settled: 0.08 eV with the Fermi level in mid-gap (−0.91 eV at the valence-band top and −0.12 eV at the conduction-band bottom), under the conditions of growth that favour the defect most, with chemical potentials, counted from the elements at 0 K, of −1.13 eV for Cu and −3.38 eV for Zn, in equilibrium with solid AgZnF₃ (structure by analogy) and solid AgCuF₃ from the Materials Project. Where the energy is below zero, the defect would form until it had moved the Fermi level. These energies put the crystal 57 meV per atom above its competing phases of other formulas, so it is taken as level with them, which narrows the chemical potentials' range or fixes them.", "At a charge of +1 the defect can capture an electron from the conduction-band bottom, which frees 2.61 eV. Its luminescence isn't settled, since its levels aren't, so these numbers are only for information. The atoms then move, by 3.4 amu^½ Å in mass-weighted distance, and give 0.97 eV to phonons, so the emission peaks at 1.63 eV. Of that relaxation, 0.41 eV is the correction for the cell's size, mostly for the ions' polarisation beyond it. The motion and its forces are only those within the cell. By the forces that set off that motion, the phonons' mean energy is 39 meV, and so the Huang–Rhys factor is 25. That makes the band 0.46 eV wide at half its height in the cold, and 0.57 eV at 300 K. The two states' parabolas cross 0.69 eV up, which is the classical barrier to capture without light. Any error in HSE06's gap passes into these energies.", "At a charge of +1 at least one starting structure didn't settle, or rearranged the whole cell, and is left out. It didn't settle on every site, so a lower one may have been missed. Where Cu has a partly filled d or f shell, its levels are less sure, since r²SCAN misplaces such a shell. (0/−1) lies inside r²SCAN's own conduction band, and is in the gap only if it really stays put while that edge moves to HSE06's."]}, "run_times": {"this_property": ["Our DFT code, r²SCAN single point (13 atoms, 50 k-points): 7 s on 4 vCPUs (Intel Xeon).", "Our DFT code, HSE06 single point (13 atoms, 50 k-points): 31 s on 16 vCPUs (AMD EPYC).", "Our DFT code, r²SCAN single point with band energies (13 atoms, 135 k-points, bands at 4 k-points): 11 s on 4 vCPUs (Intel Xeon).", "Our DFT code, r²SCAN DFPT Γ-point phonons, permittivity and Born charges with their ground state (13 atoms, 90 k-points, further k-points of its own for the field's response): 63 s on 16 vCPUs (Intel Xeon).", "pydefect, finite-size charge corrections, 16 runs: 2 to 4 s each on 4 vCPUs, summing to 40 s.", "Its runs, timed or not, include those on the perfect crystal, and any on an element, but not those behind its hull of competing phases."]}}